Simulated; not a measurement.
{"formula": "Ba2Ti3O8", "space_group": "C2/m", "property": "large polarons", "method": {"name": "r²SCAN, by Fröhlich's model and Feynman's solution of it, from the band masses, the Born charges and the vibrations at Γ", "program": "dft", "known_error": "In our tests on six simple semiconductors and halides, the electrons' coupling lay within 20% of the value that follows from measurements in five (listed by Devreese, arXiv:cond-mat/0004497) and was half of it in CuCl (whose measured phonon we took from memory), and holes, edges of d or f bands and compounds of Pb, Bi or Po weren't tested."}, "notes": ["Masses are in electron masses, at the polar phonons' energy from each band edge, and α is the Fröhlich coupling. The model leaves out short-range forces, which can trap a carrier whatever its α.", "Here k is in the reciprocal vectors of the cell that is given.", "The remaining notes are on the crystal's structure and ground state.", "In a wide-gap oxide of Ti, V, Nb, Ta, Mo or W, the gap in r²SCAN is typically 0 to 15% below the measured edge of absorption, by our tests."], "caution": "Some of these results are doubtful; see the notes after them.", "values": {"electron_frohlich_coupling": null, "electron_polaron_binding_meV": null, "electron_polaron_mass_m_e": null, "hole_frohlich_coupling": null, "hole_polaron_binding_meV": null, "hole_polaron_mass_m_e": null, "mean_longitudinal_polar_phonon_meV": null}, "structure": {"cell": {"a": 12.451, "b": 6.184, "c": 5.179, "beta": 109.71}, "sites": [["Ba", "4i", 0.2776, 0, 0.8266], ["Ti", "2a", 0, 0, 0], ["Ti", "4h", 0, 0.264, 0.5], ["O", "4i", 0.09, 0, 0.3957], ["O", "4i", 0.4026, 0, 0.5192], ["O", "8j", 0.0881, 0.2157, 0.8802]], "relaxed_in": "r²SCAN", "starting_structure": "a calculated one from the Alexandria database"}, "ground_state": {"method": "r²SCAN", "program": "dft", "energy_above_hull_meV_per_atom": 77, "magnetic_order": "none"}, "notes_on_the_results": {"notes": ["A vibration at Γ is imaginary, at 75i cm⁻¹, so the crystal would distort. That vibration's kinetic energy is 58% Ti and 41% O.", "ε∞ is 4.48. What follows is for the undistorted crystal, and leaves out any vibration that stays imaginary with the long wave's own field. By the others, 1/ε∞ − 1/ε₀, as a mean over directions, is 0.247. The longitudinal polar modes that screen most lie between 5 and 89 meV. One mean stands for them only roughly. Of all this, only ε∞ counts as a value.", "Electrons, at Γ: the conductivity mass is 2.6, and α uses ⟨√m⟩² = 3.3. Summed over the polar modes, α is 10.16, and with a mean phonon of 37 meV the length √(ħ/2mω) is 5.6 Å. The polaron is bound by 513 meV, and its mass is 1700. With the band's anisotropy, the coupling is taken to add to the polaron's mass as α = 14.45 would in a round band. By direction and band, the masses run from about 1.2 to 15 or more, so one mass stands for them only roughly. The polaron's binding and mass are unsure, since so strongly coupled a carrier may well trap itself and hop, which a large polaron's model doesn't describe. Another valley at a point near k = (0, 0.15, 0.5), 0.06 eV further from the gap, is left out. None of these numbers for the electrons counts as a value, since the crystal would distort.", "Holes, at a point near k = (0, 0.28, 0): the conductivity mass is 2.0, and α uses ⟨√m⟩² = 2.3. Summed over the polar modes, α is 8.40, and with a mean phonon of 38 meV the length √(ħ/2mω) is 6.7 Å. The polaron is bound by 394 meV, and its mass is 230. With the band's anisotropy, the coupling is taken to add to the polaron's mass as α = 10.06 would in a round band. By direction and band, the masses run from about 1.0 to 4.8 or more, so one mass stands for them only roughly. The polaron's binding and mass are unsure, since so strongly coupled a carrier may well trap itself and hop, which a large polaron's model doesn't describe. Another valley at a point near k = (0.34, 0.49, −0.48), 0.09 eV further from the gap, is left out. None of these numbers for the holes counts as a value, since the crystal would distort."]}, "run_times": {"this_property": ["r²SCAN DFPT Γ-point phonons, permittivity and Born charges with their ground state (13 atoms, 48 k-points, further k-points of its own for the field's response): 25 s on 16 vCPUs (AMD EPYC).", "r²SCAN single point with band energies, 2 runs (13 atoms, 48 k-points): 9 s (bands at 105 k-points) and 12 s (bands at 196 k-points) on 16 vCPUs (AMD EPYC).", "r²SCAN single point with band energies, 7 runs (13 atoms, 48 k-points): from 6 s (bands at 9 k-points) to 10 s (bands at 30 k-points) on 4 vCPUs (AMD EPYC), summing to 57 s.", "Together these used 16 vCPU-minutes."]}}